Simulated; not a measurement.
{"material": "amorphous Ge₁₄Sb₁₁Te₇₅", "family": "selector and phase-change alloys", "design": {"base": "Te", "second": "Sb", "second_percent": 11, "third": "Ge", "third_percent": 14, "fourth": null, "fourth_percent": 0}, "nominal_atomic_percent": {"Ge": 14.0, "Sb": 11.0, "Te": 75.0}, "method": "One cell of this glass, which learned potentials quenched from the melt and DFT then relaxed. One cell's values scatter about the glass's. The melts were cooled under a load, which was chosen to bring six trial glasses near their measured densities. So fast a quench leaves more disorder than a real glass has, and the composition may really crystallise or unmix. VASP then calculated the cells in r²SCAN+rVV10 at one k-point, without spin. A cell counts as relaxed if no force is over 0.15 eV/Å. A learned potential proposes how the ions follow a strain or a field, and directions in which it slides are pinned. That can leave one cell's modulus a fifth too high. The moduli are Voigt's averages, an upper bound. Neighbours are counted within 0.4 Å of the sum of their covalent radii but not across four-membered rings, and their means are over the atoms. The mean bond length averages each kind of bond's median. The formation energy is from the elements' crystals and molecules, whose runs had their own cutoff and k-meshes, with no correction. The electrons' responses are plain r²SCAN's. The spectrum is of independent electrons on a finer mesh, with the empty bands raised by HSE06's shift. Tauc's line is fitted where α is 100,000 to 400,000 per cm. The index is at 1550 nm, from that spectrum alone. The index leaves out the defects' absorption, below the Tauc gap or under 0.25 eV in r²SCAN. A nearly gapless cell's index can be a fifth from the others'.", "check_against_measurements": {"summary": "Against measurements on chalcogenide films and glasses, this method's mean error, and its root-mean-square error in a change, were: density 3% low and 4% (32 cases, and 1 with no value); Young's modulus 14% low and 20% (32 cases); index 7% high and 11% (18 cases); dielectric constant κ 4% high and 24% (8 cases, and 2 with no value); Tauc gap 22% low and 29% (27 cases). Over amorphous materials of all sorts, they were 1% high and 2% for 50 bond lengths, and 1% high and 13% for 53 coordination numbers. Between like materials the Tauc gap did no better than predicting no change. There were too few cases to judge dielectric constant κ. No formation energy or thermal conductivity was compared.", "properties": {"density": {"bar": "met", "least_change_taken_as_resolved": "10%"}, "Young's modulus": {"bar": "missed, with an error in a change of 20%, against a bar of 13% and 44% for predicting no change", "least_change_taken_as_resolved": "22%"}, "refractive index": {"bar": "missed, with an error in a change of 11%, against a bar of 3.5% and 22% for predicting no change", "least_change_taken_as_resolved": "13%"}, "mean bond length": {"bar": "missed, with an error in a change of 2.7% among films, against a bar of 2% and 22% for predicting no change", "least_change_taken_as_resolved": "4%"}, "mean coordination number": {"bar": "missed, with an error in a change of 13% (15% among films), against a bar of 10% and 69% for predicting no change", "least_change_taken_as_resolved": "17%"}}, "failed": {"Tauc gap, between like materials": "an error in a change of 29%, against a bar of 9% and 24% for predicting no change"}}, "atoms_in_the_cell": {"Ge": 14, "Sb": 10, "Te": 73}, "density_g_per_cm3": 5.685, "youngs_modulus_gpa": 21.482, "mean_coordination": 2.577, "mean_bond_length_angstrom": 2.793, "formation_energy_ev_per_atom": 0.057, "refractive_index": 4.981, "tauc_gap_ev": 0.47, "bulk_modulus_gpa": 16.919, "shear_modulus_gpa": 8.337, "hse06_gap_between_levels_at_gamma_ev": 0.324, "failures": ["It gave no response to a field. Its gap in r²SCAN is under 0.25 eV, which is too narrow for a finite field."], "structure_from_the_learned_potential": {"cubic_cell_side_angstrom": 14.888, "positions_angstrom": {"Ge": [[4.321, 7.975, 0.388], [9.891, 13.88, 11.171], [1.529, 5.418, 0.819], [1.898, 4.095, 4.618], [12.629, 1.498, 6.345], [13.47, 10.583, 14.604], [5.443, 3.529, 0.154], [0.396, 13.762, 0.231], [0.857, 0.414, 3.829], [13.289, 6.46, 13.002], [11.668, 3.588, 11.867], [4.891, 4.237, 7.327], [9.929, 2.431, 4.006], [6.229, 11.581, 2.536]], "Sb": [[3.301, 9.091, 9.476], [0.563, 6.501, 8.423], [6.923, 11.555, 10.592], [12.463, 7.675, 1.865], [4.403, 0.216, 4.673], [10.184, 6.746, 8.471], [9.169, 7.891, 4.522], [6.687, 0.005, 0.258], [13.021, 2.471, 2.188], [2.498, 1.073, 12.792]], "Te": [[9.308, 13.132, 0.255], [10.249, 2.916, 9.655], [8.384, 0.908, 12.149], [13.595, 5.308, 0.672], [14.134, 4.264, 11.489], [2.674, 7.519, 6.866], [12.287, 0.0, 10.875], [9.904, 0.898, 6.139], [1.657, 12.323, 13.303], [9.877, 11.78, 12.734], [0.294, 9.593, 1.502], [8.24, 10.463, 1.315], [3.371, 13.005, 9.667], [5.564, 10.157, 4.611], [10.426, 1.086, 1.858], [0.499, 3.355, 6.587], [0.04, 1.273, 14.148], [4.15, 1.38, 0.804], [4.116, 11.064, 1.16], [12.245, 8.081, 10.383], [11.889, 11.991, 6.573], [10.874, 10.525, 3.127], [14.079, 7.081, 4.876], [12.047, 4.029, 4.389], [1.7, 6.472, 3.45], [13.186, 0.129, 3.985], [10.2, 5.891, 2.201], [11.462, 8.211, 6.237], [5.865, 6.679, 6.842], [13.691, 11.173, 3.635], [8.982, 12.973, 8.937], [8.34, 6.789, 0.301], [3.097, 12.676, 5.476], [7.672, 3.649, 3.411], [8.447, 5.567, 6.129], [14.436, 10.879, 12.235], [10.13, 13.072, 4.691], [2.553, 3.91, 12.643], [5.618, 7.78, 12.84], [8.312, 8.962, 9.811], [11.424, 8.984, 14.425], [4.523, 5.473, 1.598], [8.106, 4.828, 10.046], [5.958, 14.409, 11.417], [11.877, 4.466, 8.01], [3.549, 1.529, 9.218], [1.228, 11.136, 9.111], [12.841, 12.96, 0.635], [4.441, 3.561, 4.853], [10.776, 10.612, 9.793], [5.948, 7.105, 9.771], [1.892, 13.394, 2.399], [11.427, 1.419, 13.306], [5.197, 12.787, 13.891], [10.632, 5.762, 12.755], [1.67, 7.219, 10.911], [6.801, 8.072, 2.259], [1.86, 0.329, 6.252], [3.248, 4.324, 9.366], [0.424, 9.599, 5.302], [4.404, 10.139, 12.037], [6.175, 0.08, 6.799], [5.292, 11.522, 8.274], [5.35, 3.939, 12.479], [1.083, 0.848, 10.25], [7.972, 2.972, 0.666], [6.876, 14.079, 3.013], [13.974, 9.023, 8.362], [1.643, 7.818, 14.418], [6.83, 2.625, 8.095], [7.699, 9.782, 6.365], [13.15, 14.049, 7.891], [1.279, 2.662, 2.529]]}}, "structure_relaxed_by_dft": {"cubic_cell_side_angstrom": 14.997, "positions_angstrom": {"Ge": [[4.392, 7.961, 0.377], [9.88, 14.069, 11.522], [1.537, 5.358, 0.861], [1.819, 3.972, 4.725], [12.762, 1.672, 6.393], [13.551, 10.567, 14.584], [5.485, 3.474, 0.328], [0.451, 13.821, 0.146], [0.839, 0.316, 3.835], [13.452, 6.64, 13.012], [11.745, 3.815, 11.855], [4.981, 4.314, 7.334], [9.984, 2.482, 4.159], [6.139, 11.392, 2.467]], "Sb": [[3.311, 9.396, 9.609], [0.638, 6.819, 8.405], [7.067, 11.542, 10.614], [12.483, 7.624, 1.822], [4.487, 14.993, 4.801], [10.53, 6.886, 8.568], [9.254, 7.943, 4.463], [6.781, 14.854, 0.353], [13.111, 2.436, 2.182], [2.432, 1.193, 12.682]], "Te": [[9.352, 13.11, 0.343], [10.535, 2.92, 9.674], [8.162, 0.855, 12.416], [13.688, 5.359, 0.538], [14.266, 4.381, 11.554], [2.855, 8.037, 7.062], [12.307, 0.053, 11.786], [9.982, 0.987, 6.297], [1.642, 12.322, 13.306], [9.831, 11.819, 12.887], [0.267, 9.474, 1.328], [8.185, 10.315, 1.289], [3.511, 13.292, 9.519], [5.458, 10.016, 4.577], [10.416, 0.965, 2.106], [0.435, 3.253, 6.715], [0.044, 1.244, 14.226], [4.158, 1.286, 0.723], [3.92, 10.849, 1.224], [12.472, 8.213, 10.376], [12.577, 12.489, 6.483], [11.148, 10.745, 3.429], [14.234, 7.207, 4.914], [12.132, 4.092, 4.318], [1.693, 6.402, 3.612], [13.23, 0.171, 3.991], [10.253, 5.786, 2.044], [11.466, 8.425, 6.344], [5.92, 6.717, 6.668], [13.868, 11.384, 3.289], [9.205, 13.25, 9.113], [8.374, 6.669, 0.109], [3.148, 12.556, 5.487], [7.757, 3.765, 3.541], [8.445, 5.597, 6.044], [14.449, 11.03, 12.2], [10.288, 13.189, 4.989], [2.415, 4.056, 12.85], [5.549, 7.349, 12.854], [8.471, 9.058, 9.969], [11.426, 9.049, 14.568], [4.412, 5.444, 1.717], [8.062, 4.948, 9.995], [5.826, 14.365, 11.619], [12.025, 4.497, 7.964], [3.637, 1.717, 9.278], [1.316, 11.411, 9.146], [12.994, 12.985, 0.523], [4.362, 3.393, 4.972], [10.791, 10.93, 9.802], [6.168, 7.063, 9.892], [1.901, 13.396, 2.355], [11.279, 1.89, 13.574], [5.125, 12.691, 13.933], [10.75, 6.067, 12.641], [1.611, 7.489, 10.935], [6.884, 7.876, 2.168], [1.805, 0.039, 6.279], [3.361, 4.526, 9.363], [0.334, 9.748, 5.183], [4.866, 10.16, 12.29], [6.256, 0.025, 6.938], [5.382, 11.604, 8.267], [5.259, 4.176, 12.775], [1.091, 1.0, 10.161], [8.013, 2.635, 0.861], [6.856, 13.842, 3.117], [14.101, 9.308, 8.332], [1.71, 7.723, 14.477], [6.884, 2.698, 8.163], [7.784, 9.904, 6.065], [12.99, 14.522, 8.252], [1.279, 2.616, 2.541]]}}, "run_times": ["melt and quench on a learned NEP in LAMMPS, and an anneal on PET-MAD-S 1.6, 6 runs (97 to 102 atoms): 942 to 1,255 s each on 4 vCPUs (AMD EPYC).", "r²SCAN+rVV10 relaxation in VASP, 6 runs (97 to 102 atoms): 787 to 1,728 s each on 16 vCPUs (AMD EPYC, Intel Xeon).", "r²SCAN response to a field in VASP, with no result, 2 runs: 114 to 146 s each on 16 vCPUs (AMD EPYC).", "r²SCAN+rVV10 elastic constants in VASP, 6 runs (97 to 102 atoms): 1,024 to 1,544 s each on 16 vCPUs (AMD EPYC, Intel Xeon).", "HSE06 levels in VASP, 4 runs (97 to 102 atoms): 205 to 317 s each on 16 vCPUs (AMD EPYC, Intel Xeon).", "r²SCAN optical spectrum in VASP, 4 runs (97 to 102 atoms): 697 to 1,014 s each on 16 vCPUs (AMD EPYC).", "r²SCAN response to a field in VASP, 2 runs (98 to 102 atoms): 1,754 to 4,605 s each on 16 vCPUs (AMD EPYC, Intel Xeon).", "r²SCAN+rVV10 force constants in VASP, 2 runs (98 to 102 atoms): 710 to 1,046 s each on 16 vCPUs (AMD EPYC, Intel Xeon)."]}